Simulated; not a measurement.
{"formula": "Ca2BN2F", "space_group": "Pnma", "property": "Bader charges", "method": {"name": "r²SCAN, with Bader's analysis of the density", "program": "our DFT code", "known_error": "In our tests on over 100 crystals, our DFT code's and VASP's mean charges of an element differed by 0.01 e in the median, and by about 0.3 e at most, in perchlorates, where our DFT code's match a calculation with all the electrons."}, "notes": ["Sites are numbered by element in the order of the structure's list, and are given only where an element's atoms differ by 0.05 e or more.", "A Bader charge is not an oxidation state: in a salt it's usually smaller, and in an alloy it also counts how the atoms share the space.", "Our own script averages the atoms' charges, and gives any maximum of the density on a bond between two like atoms of a non-metal or metalloid to those atoms.", "The remaining notes are on the crystal's structure and ground state.", "The gap in r²SCAN is typically 20 to 30% too narrow, by our tests."], "values": {"mean_charges_e": {"Ca": 1.58, "B": 2.09, "N": -2.19, "F": -0.87}, "charges_of_unlike_sites_e": {"N1": -2.23, "N2": -2.16}, "mean_basin_volumes_Å3": {"Ca": 12.2, "B": 3.5, "N": 20.1, "F": 14.9}}, "structure": {"cell": {"a": 9.153, "b": 3.649, "c": 9.946}, "sites": [["Ca", "4c", 0.0255, 0.25, 0.1568], ["Ca", "4c", 0.1755, 0.25, 0.526], ["B", "4c", 0.2355, 0.25, 0.8245], ["N", "4c", 0.1533, 0.25, 0.9368], ["N", "4c", 0.3216, 0.25, 0.7178], ["F", "4c", 0.4592, 0.25, 0.105]], "relaxed_in": "r²SCAN", "starting_structure": "a calculated one from the Materials Project"}, "ground_state": {"method": "r²SCAN", "program": "our DFT code", "energy_above_hull_meV_per_atom": 0, "magnetic_order": "none"}, "run_times": {"this_property": ["Our DFT code, r²SCAN single point with Bader charges (24 atoms, 126 k-points): 7 s on 16 vCPUs (AMD EPYC)."]}}